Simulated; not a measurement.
{"formula": "Ca2PdScO6", "space_group": "P2_1/c", "property": "Bader charges", "method": {"name": "r²SCAN, with Bader's analysis of the density", "program": "our DFT code", "known_error": "In our tests on over 100 crystals, our DFT code's and VASP's mean charges of an element differed by 0.01 e in the median, and by about 0.3 e at most, in perchlorates, where our DFT code's match a calculation with all the electrons."}, "notes": ["A Bader charge is not an oxidation state: in a salt it's usually smaller, and in an alloy it also counts how the atoms share the space.", "Our own script averages the atoms' charges, and gives any maximum of the density on a bond between two like atoms of a non-metal or metalloid to those atoms.", "Electrons between the atoms, as in an electride, count as an atom's unless the density has a maximum there.", "The remaining notes are on the crystal's structure and ground state.", "Without a U, r²SCAN can turn an insulating oxide or halide with moments into a metal.", "r²SCAN can give a metal moments that are too large, or that the real one lacks, and can choose the wrong order."], "structure": {"cell": {"a": 5.443, "b": 5.607, "c": 9.448, "beta": 124.8}, "sites": [["Ca", "4e", 0.2357, 0.0559, 0.75], ["Pd", "2a", 0, 0, 0], ["Sc", "2d", 0.5, 0, 0.5], ["O", "4e", 0.1408, 0.2094, 0.449], ["O", "4e", 0.2426, 0.6977, 0.45], ["O", "4e", 0.3394, 0.0299, 0.2431]], "relaxed_in": "r²SCAN", "starting_structure": "a calculated one from the Alexandria database"}, "values": {"mean_charges_e": {"Ca": 1.6, "Pd": 1.64, "Sc": 2.07, "O": -1.15}, "mean_basin_volumes_Å3": {"Ca": 11.5, "Pd": 10.2, "Sc": 8.1, "O": 12.9}}, "ground_state": {"method": "r²SCAN", "program": "our DFT code", "energy_above_hull_meV_per_atom": 58, "magnetic_order": "ferromagnetic"}, "run_times": {"this_property": ["Our DFT code, r²SCAN single point with Bader charges (20 atoms, 480 k-points, spin-polarised): 78 s on 16 vCPUs (AMD EPYC)."]}}